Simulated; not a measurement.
{"formula": "AuSn", "space_group": "P2_1/m", "property": "shifts of the vibrations at Γ with pressure", "method": {"name": "harmonic modes at Γ, from force constants by perturbation theory in r²SCAN, in cells with 2% less and more volume, with the shape and atoms relaxed", "program": "The DFT code, with our own scripts for the modes and their slopes", "known_error": "In our only test on a metal, Sb, the slope was nearly twice the measured one, while in 14 insulators without moments, half of 62 measured slopes, all under 10 cm⁻¹ per GPa, were met within 0.4."}, "notes": ["A Grüneisen parameter is −d ln ν/d ln V, and a slope is that times the frequency over the bulk modulus, both at zero pressure and 0 K.", "Under 50 cm⁻¹ neither a Grüneisen parameter nor a slope counts as a value, since a small error in the forces can change them much.", "In our tests, two codes' Grüneisen parameters differed by up to 0.15 for lines above 170 cm⁻¹, and mostly by up to 0.4 for those from 90 to 150, and none under 90 was compared. For a line near 90 cm⁻¹ that pressure softens fast, they were −5.9 and −4.4.", "In our tests on 20 non-magnetic metals in r²SCAN, 1.5 times the k-points along each axis changed the highest line's Grüneisen parameter by 3% or less in 18, and by 10 and 14% in the other two.", "The cell's angles change too, so the axes' changes needn't add up to the volume's.", "The k-points can move a metal's low modes far: in our tests a denser mesh raised one by half in one metal, and made a large imaginary one real in another.", "The values leave out spin–orbit coupling."], "caution": "Some of these results are doubtful; see the notes after them.", "values": {"highest_mode_slope_cm-1_per_GPa": 4.1, "highest_mode_gruneisen_parameter": 2.3, "least_gruneisen_parameter_of_modes_from_50_cm-1": 2.1, "modes": [{"frequency_cm-1": 30, "symmetry": "Bg", "allowed_in": "Raman", "gruneisen_parameter": null, "slope_cm-1_per_GPa": null, "kinetic_energy_and_motion": "Au 68%, Sn 32%"}, {"frequency_cm-1": 42, "symmetry": "Ag", "allowed_in": "Raman", "gruneisen_parameter": null, "slope_cm-1_per_GPa": null, "kinetic_energy_and_motion": "Au 70%, Sn 30%"}, {"frequency_cm-1": 55, "symmetry": "Ag", "allowed_in": "Raman", "gruneisen_parameter": 2.2, "slope_cm-1_per_GPa": 1.6, "kinetic_energy_and_motion": "Au 79%, Sn 21%"}, {"frequency_cm-1": 88, "symmetry": "Au", "allowed_in": "infrared", "gruneisen_parameter": 2.4, "slope_cm-1_per_GPa": 2.8, "kinetic_energy_and_motion": "Sn 62%, Au 38%"}, {"frequency_cm-1": 102, "symmetry": "Bg", "allowed_in": "Raman", "gruneisen_parameter": 2.8, "slope_cm-1_per_GPa": 3.7, "kinetic_energy_and_motion": "Sn 68%, Au 32%"}, {"frequency_cm-1": 106, "symmetry": "Bu", "allowed_in": "infrared", "gruneisen_parameter": 2.8, "slope_cm-1_per_GPa": 3.9, "kinetic_energy_and_motion": "Sn 62%, Au 38%"}, {"frequency_cm-1": 114, "symmetry": "Ag", "allowed_in": "Raman", "gruneisen_parameter": 3.0, "slope_cm-1_per_GPa": 4.5, "kinetic_energy_and_motion": "Sn 79%, Au 21%"}, {"frequency_cm-1": 122, "symmetry": "Bu", "allowed_in": "infrared", "gruneisen_parameter": 2.1, "slope_cm-1_per_GPa": 3.4, "kinetic_energy_and_motion": "Sn 62%, Au 38%"}, {"frequency_cm-1": 139, "symmetry": "Ag", "allowed_in": "Raman", "gruneisen_parameter": 2.3, "slope_cm-1_per_GPa": 4.1, "kinetic_energy_and_motion": "Sn 70%, Au 30%"}], "bulk_modulus_GPa": 76, "percent_change_of_axes_for_1_percent_of_volume": {"a": 0.08, "b": 0.64, "c": 0.19}}, "structure": {"cell": {"a": 4.292, "b": 3.77, "c": 5.617, "beta": 103.13}, "sites": [["Au", "2e", 0.1748, 0.25, 0.2002], ["Sn", "2e", 0.3073, 0.25, 0.7134]], "relaxed_in": "r²SCAN", "starting_structure": "a calculated one from the Alexandria database"}, "ground_state": {"method": "r²SCAN", "program": "dft", "energy_above_hull_meV_per_atom": 34, "magnetic_order": "none"}, "notes_on_the_results": {"notes": ["If it's really a metal, free electrons largely hide the infrared lines.", "A separate calculation of its harmonic spectrum, by frozen waves, found no imaginary mode at its own wavevectors.", "The remaining notes are on the crystal's structure and ground state.", "The crystal lies 34 meV per atom above another structure of this formula, a measured one (COD 1510301) in space group P6_3/mmc."]}, "run_times": {"this_property": ["r²SCAN relaxation in a fixed cell, 9 runs (4 atoms, 2,304 k-points): from 10 s (1 step) to 48 s (3 steps) on 16 vCPUs, summing to 5.1 min.", "r²SCAN DFPT Γ-point phonons with their ground state, 3 runs (4 atoms, 2,288 k-points): 9.8 to 21 min each on 16 vCPUs (Intel Xeon), summing to 44 min.", "Together these used 13 vCPU-hours."]}}